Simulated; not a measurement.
{"formula": "C10H12N4OS", "space_group": "P-1", "property": "spin–orbit splittings at the band edges", "method": {"name": "r²SCAN with spin–orbit coupling", "program": "dft", "known_error": "In our tests on 11 semiconductors with no atom heavier than tellurium, r²SCAN's split-off energies were typically 5% under the measured ones (in Carrier and Wei, arXiv:cond-mat/0403409), while its gaps are usually too narrow, and its spin splittings have had only one test against measurement (Sakano et al., arXiv:1205.3005)."}, "notes": ["The bands, and so the gap, were made self-consistent with spin–orbit coupling, with no atom moved.", "The crystal has an inversion, which with time reversal keeps every level twofold, so no band's spins are split.", "Coordinates of k are in the reciprocal axes of the conventional cell.", "The remaining notes are on the crystal's structure and ground state.", "In a crystal of molecules, the gap in r²SCAN+rVV10 was typically 35 to 45% narrower than by G₀W₀ in our tests."], "structure": {"cell": {"a": 5.895, "b": 6.345, "c": 15.294, "alpha": 89.17, "beta": 83.79, "gamma": 65.69}, "sites": [["C", "2i", 0.0763, 0.1664, 0.1316], ["C", "2i", 0.073, 0.131, 0.8679], ["C", "2i", 0.1162, 0.9435, 0.1058], ["C", "2i", 0.1452, 0.6863, 0.8191], ["C", "2i", 0.1602, 0.7023, 0.3306], ["C", "2i", 0.1586, 0.0167, 0.5923], ["C", "2i", 0.2941, 0.9882, 0.819], ["C", "2i", 0.3508, 0.786, 0.051], ["C", "2i", 0.3326, 0.763, 0.7956], ["C", "2i", 0.4088, 0.5897, 0.2788], ["H", "2i", 0.0452, 0.3047, 0.8871], ["H", "2i", 0.093, 0.2221, 0.3272], ["H", "2i", 0.166, 0.5162, 0.7988], ["H", "2i", 0.2214, 0.2281, 0.1141], ["H", "2i", 0.2591, 0.0831, 0.4053], ["H", "2i", 0.3151, 0.7752, 0.9828], ["H", "2i", 0.3322, 0.2423, 0.5606], ["H", "2i", 0.4205, 0.6101, 0.0752], ["H", "2i", 0.4191, 0.6995, 0.2239], ["H", "2i", 0.4408, 0.0443, 0.7973], ["H", "2i", 0.4452, 0.426, 0.6794], ["H", "2i", 0.4992, 0.8468, 0.0505], ["O", "2i", 0.4395, 0.3696, 0.2488], ["N", "2i", 0.0059, 0.6096, 0.3573], ["N", "2i", 0.0688, 0.9282, 0.3584], ["N", "2i", 0.1904, 0.214, 0.5961], ["N", "2i", 0.2062, 0.0612, 0.3458], ["S", "2i", 0.3429, 0.7604, 0.5424]], "relaxed_in": "r²SCAN+rVV10", "starting_structure": "a measured one from the Crystallography Open Database"}, "values": {"r²SCAN_gap_without_the_coupling_eV": 3.55, "r²SCAN_gap_with_the_coupling_eV": 3.55, "valence_top_at": "near k = (0.33, 0.42, 0.5)", "conduction_bottom_at": "zone-boundary point k = (0.5, 0.5, 0.5)", "valence_spin_splitting_meV": 0, "valence_spin_splitting_coefficient_α_eV_Å": 0, "conduction_spin_splitting_meV": 0, "conduction_spin_splitting_coefficient_α_eV_Å": 0}, "ground_state": {"method": "r²SCAN+rVV10", "program": "dft", "energy_above_hull_meV_per_atom": 246, "magnetic_order": "none"}, "notes_on_the_results": {"notes": ["Without the coupling, neither edge is a threefold level that lies clear of the other bands, so no split-off energy is given."]}, "run_times": {"this_property": ["r²SCAN single point, 2 runs (56 atoms): 8 s (24 k-points) and 17 s (96 k-points) on 16 vCPUs (AMD EPYC).", "r²SCAN single point with band energies, 3 runs (56 atoms, 24 k-points): from 11 s (bands at 103 k-points) to 14 s (bands at 38 k-points) on 16 vCPUs (AMD EPYC), summing to 37 s.", "r²SCAN+SOC single point with band energies (56 atoms, 24 k-points, with a search for the band edges over many further k-points): 28 s on 16 vCPUs (AMD EPYC).", "Together these used 24 vCPU-minutes."]}}